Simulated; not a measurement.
{"formula": "Cs3OsN3", "space_group": "P6_3/m", "property": "Bader charges", "method": {"name": "r²SCAN+rVV10, with Bader's analysis of the density", "program": "our DFT code", "known_error": "In our tests on over 100 crystals, our DFT code's and VASP's mean charges of an element differed by 0.01 e in the median, and by about 0.3 e at most, in perchlorates, where our DFT code's match a calculation with all the electrons."}, "notes": ["A Bader charge is not an oxidation state: in a salt it's usually smaller, and in an alloy it also counts how the atoms share the space.", "Our own script averages the atoms' charges, and gives any maximum of the density on a bond between two like atoms of a non-metal or metalloid to those atoms.", "The values leave out spin–orbit coupling.", "The remaining notes are on the crystal's structure and ground state.", "The gap in r²SCAN+rVV10 is typically 20 to 30% too narrow, by our tests."], "values": {"mean_charges_e": {"Cs": 0.8, "Os": 1.27, "N": -1.22}, "mean_basin_volumes_Å3": {"Cs": 36.9, "Os": 22.6, "N": 20.2}}, "structure": {"cell": {"a": 8.728, "c": 6.183}, "sites": [["Cs", "6h", 0.37, 0.1089, 0.25], ["Os", "2c", "1/3", "2/3", 0.25], ["N", "6h", 0.1461, 0.6924, 0.25]], "relaxed_in": "r²SCAN+rVV10", "starting_structure": "a calculated one, made by putting other elements into a structure from the Materials Project or the Crystallography Open Database and relaxing it with the learned potential PET-OMat"}, "ground_state": {"method": "r²SCAN+rVV10", "program": "our DFT code", "energy_above_hull_meV_per_atom": 0, "magnetic_order": "none"}, "notes_on_the_results": {"notes": ["The basins leave out 5% of the cell, where the density is under 0.001 electrons per bohr³."]}, "run_times": {"this_property": ["Our DFT code, r²SCAN+rVV10 single point with Bader charges (14 atoms, 150 k-points): 7 s on 16 vCPUs (AMD EPYC)."]}}